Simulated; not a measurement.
{"formula": "LiAg3Mn2O6", "space_group": "C2/m", "property": "magnetic ordering temperature, exchange couplings and magnons", "method": {"name": "r²SCAN+U (U = 1.7 eV on Mn) fit to collinear orders' energies, with a classical Monte Carlo", "program": "The DFT code and UppASD 6.0.2", "known_error": "On oxides and fluorides with a U it was mostly too low, and came within a quarter of the measured ordering temperature for 7 of 9 in our first test but only 1 of 11 in a second, where it gave 0.1 to 2 times the measured one, and it was far too high for a ferromagnetic iodide."}, "notes": ["The couplings are from the energies of collinear orders, with the relaxed crystal held. 19 runs were made, in cells of up to 24 atoms. The k-meshes have 36 to 63 points.", "The magnons are from linear spin-wave theory without anisotropy.", "The Curie–Weiss temperature is much rougher than an ordering temperature, and can have the wrong sign where couplings compete.", "A coupling's neighbours are the number of such pairs that an atom of its first site has, on average.", "With the same couplings, quantum spins S would have mean-field and Curie–Weiss temperatures (S + 1)/S times as large as these classical ones.", "With a U the couplings and magnons may still be too strong. Classical spins order too low, which can hide that in the temperature.", "The remaining notes are on the crystal's structure and ground state.", "In our tests on oxides, the gap in r²SCAN with a U missed measured ones by 0.5 eV on average, and was about as often too wide as too narrow.", "r²SCAN+U can choose the wrong magnetic order, or give one to a crystal that really has none."], "caution": "Some of these results are doubtful; see the notes after them.", "structure": {"cell": {"a": 5.062, "b": 8.758, "c": 6.388, "beta": 105.38}, "sites": [["Li", "2a", 0, 0, 0], ["Ag", "2d", 0, 0.5, 0.5], ["Ag", "4h", 0, 0.1688, 0.5], ["Mn", "4g", 0, 0.3333, 0], ["O", "4i", 0.4132, 0, 0.1627], ["O", "8j", 0.1248, 0.1784, 0.838]], "relaxed_in": "r²SCAN+U (U = 1.7 eV on Mn)", "starting_structure": "a calculated one, made by putting other elements into a structure from the Materials Project or the Crystallography Open Database and relaxing it with the learned potential PET-OMat"}, "values": {"neel_temperature_K": 72, "mean_field_temperature_K": 93, "curie_weiss_temperature_K": 62, "model_keeps_the_order": true, "magnon_bandwidth_meV": 21, "fastest_magnon_speed_km_per_s": 2.7, "mean_spins_with_what_they_induce_μB": {"Mn": 3.0}, "chief_couplings": [{"pair": "Mn–Mn", "distance_Å": 2.92, "neighbours": 1, "spins": "parallel", "J_meV": 3.81}, {"pair": "Mn–Mn", "distance_Å": 2.92, "neighbours": 2, "spins": "parallel", "J_meV": 3.42}, {"pair": "Mn–Mn", "distance_Å": 5.06, "neighbours": 4, "spins": "parallel", "J_meV": 1.56}, {"pair": "Mn–Mn", "distance_Å": 5.06, "neighbours": 2, "spins": "parallel", "J_meV": 1.53}, {"pair": "Mn–Mn", "distance_Å": 6.39, "neighbours": 2, "spins": "opposed", "J_meV": -0.62}, {"pair": "Mn–Mn", "distance_Å": 6.39, "neighbours": 2, "spins": "opposed", "J_meV": -0.56}, {"pair": "Mn–Mn", "distance_Å": 7.02, "neighbours": 2, "spins": "opposed", "J_meV": -0.46}, {"pair": "Mn–Mn", "distance_Å": 7.02, "neighbours": 2, "spins": "opposed", "J_meV": -0.36}]}, "ground_state": {"method": "r²SCAN+U", "program": "dft", "energy_above_hull_meV_per_atom": 0, "magnetic_order": "antiferromagnetic"}, "notes_on_the_results": {"notes": ["They are fitted to E = −Σ J e·e over pairs of unit vectors, so a positive J favours parallel spins. There are 9 couplings, out to 7.0 Å, which take in those of longer bonds. Of the couplings, 1 is too small to tell from none, and taken as none. The fit has no separate term for one bond within that reach, at 5.84 Å, so its coupling is either missing or taken in by others. The fit misses the energies by 0.19 meV per spin, where those energies span 16 meV per spin. So large a misfit could hide weak couplings that matter, so the results are rough.", "All of one atom's couplings add up to: Mn +24.0 meV. In such a sum each counts as positive where it favours this order. In the model, parallel spins lie 4.0 meV per spin above this order, with the structure held.", "In the model this order is stable against every small turn, so no spiral, canting or other order lies lower."]}, "run_times": {"this_property": ["r²SCAN+U single point, 14 runs (24 atoms, spin-polarised): from 10 s to 30 s (both of those: 36 k-points) on 16 vCPUs, summing to 4.3 min.", "r²SCAN+U single point, 5 runs (spin-polarised): from 27 s (12 atoms, 63 k-points) to 59 s (24 atoms, 36 k-points) on 4 vCPUs (Intel Xeon), summing to 3.7 min.", "UppASD, classical Heisenberg Monte Carlo temperature scan with the model's ground state and spin waves (4 spins and 34 couplings per cell, supercells of some thousands of spins): 20 s on 16 vCPUs (AMD EPYC).", "Together these used 89 vCPU-minutes."]}}